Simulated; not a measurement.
{"formula": "SrCu2O3", "space_group": "Cmmm", "property": "a calculation that gave no result", "of": {"calculation": "a search for hops corrected by DFT", "settings": {"ion": "O", "by": "vacancy", "directions": 1}}, "method": {"name": "a search for hops corrected by DFT, for the crystal as relaxed in r²SCAN", "program": "UPET 0.3.1, and the DFT code"}, "notes": ["The remaining notes are on the crystal's structure and ground state.", "The measured crystal that matches it was made under high pressure, and may be only metastable at normal pressure.", "r²SCAN can choose the wrong magnetic order, or give one to a crystal that really has none."], "caution": "The crystal's structure or ground state is in some doubt; see the notes after the results.", "structure": {"cell": {"a": 3.919, "b": 11.526, "c": 3.505}, "sites": [["Sr", "2a", 0, 0, 0], ["Cu", "4j", 0, 0.3347, 0.5], ["O", "2c", 0.5, 0, 0.5], ["O", "4j", 0, 0.1703, 0.5]], "relaxed_in": "r²SCAN", "starting_structure": "a calculated one from the Materials Project"}, "ground_state": {"method": "r²SCAN", "program": "dft", "energy_above_hull_meV_per_atom": 8, "magnetic_order": "antiferromagnetic"}, "notes_on_the_results": {"notes": ["No barrier is given for O by vacancies, since DFT didn't settle the saddle in 10 steps from the learned potential's structure. The search ran in the learned potential PET-OMat, in a supercell of 96 atoms that repeats every 10.5 Å, with the crystal's lattice held. The vacancy is made by removing O²⁻, against a uniform background charge. As the potential relaxes it in this supercell, without DFT, the vacancy is lowest at O2. It is 1.14 eV higher at O1. Energies are counted from the vacancy's lowest form, and the potential's values, in the same supercell, are in brackets. Those values and all of the potential's other figures below come from structures that the potential relaxed and DFT didn't. The vacancy's hop calculated in r²SCAN is one from O2 to O2, of 3.50 Å along c, with its saddle at 0.18 eV (0.92). DFT's steps broke off before they had settled the saddle at 0.18 eV, so that energy is only the last step's, and is no result. The potential's own energies, on structures that it relaxed and DFT didn't, give 0.92 eV in this supercell. Taken as they stand, DFT's give a path along c at 0.18 eV. That figure comes from a run that broke down, so it is no result. In the supercell the potential has 0.92 eV for the saddle that limits its own easiest path, and on the same structures, with no atom moved, a second potential, MACE-MPA-0, has 0.72 eV.", "The remaining notes are on the crystal's structure and ground state.", "The crystal's relaxation began in space group Pmmn with 12 atoms in the primitive cell, and ended within 0.03 Å of the higher symmetry of space group Cmmm.", "Without a U, the gap in r²SCAN of a compound with moments on an open d shell can be several times too narrow."]}, "run_times": {"this_calculation": ["The learned potential PET-OMat, relaxations and nudged elastic bands for a vacancy's hops, then single points of the smaller cell in MACE-MPA-0 (95 atoms, at least 9 paths, minima and saddles relaxed again with 287 atoms): 33 min on 16 vCPUs (AMD EPYC).", "The learned potential PET-OMat, finite-difference Hessian to precondition DFT's steps, 2 runs (95 atoms): 98 s to 1.7 min each on 4 vCPUs (AMD EPYC).", "r²SCAN single point, 14 runs (95 atoms, 1 k-point, spin-polarised, charged cell): 22 to 40 s each on 16 vCPUs (AMD EPYC), summing to 7.0 min.", "Together these used 11 vCPU-hours."]}}